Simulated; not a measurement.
{"formula": "BiCuSCl2", "space_group": "Cmcm", "property": "orbital make-up of the electronic states", "method": {"name": "r²SCAN, with Löwdin's projections of the states", "program": "our DFT code", "known_error": "In our tests on 61 crystals, our DFT code and VASP agreed within 0.05 eV on a centre and 1 point on a share nine times in ten, but another choice of orbitals often changes a share by 10 to 60% of itself, and typically moves a centre by 0.1 eV, or by 0.3 for an early metal's d and 0.7 for a metal's p."}, "notes": ["Our DFT code projects the states on free atoms' orbitals, made orthogonal by Löwdin's method, and our own script averages over energy, so counts and shares are approximate.", "A shell's centre is the mean energy of the middle 80% of its filled states, over all its element's atoms, and its marks are the means around their 10% and 90% points. Its count includes its share of the bonds, so a formally empty shell has one too.", "The shares of the highest filled and the lowest empty state are means over any states that are degenerate with them. Those within 0.3 eV can differ, since a flatter band nearby can outweigh that state.", "The rest of the states lies in shells that aren't named, such as most elements' outer s, or in no orbital, as between the atoms. Most metals' empty p shells aren't projected on, so their neighbours' counts and shares take in part of that weight.", "These states are calculated without spin–orbit coupling, which would split Bi 6p, and could mix or swap the make-up of the band edges.", "The remaining notes are on the crystal's structure and ground state.", "r²SCAN binds monovalent Cu in halides too weakly against divalent Cu and the metal, by 0.3 to 0.5 eV for each Cu atom in our tests against measurement. So it makes the real CuCl, CuBr and CuI unstable, and halides with less Cu too stable.", "The ground state's two gaps alone don't show whether spin–orbit coupling has inverted the bands.", "r²SCAN puts Cu's and Ag's filled d levels too high, so such a compound's gap is typically 1 to 2 eV too narrow, and can close.", "With spin–orbit coupling a gap in r²SCAN is usually too narrow, unless the bands are inverted, so it needn't be nearer the real one than the gap without."], "values": {"filled_shells": {"Bi 6s": {"electrons_per_atom": 1.9, "centre_eV": -11.06, "lower_mark_eV": -14.5, "upper_mark_eV": -5.1}, "Bi 6p": {"electrons_per_atom": 2.0, "centre_eV": null, "lower_mark_eV": null, "upper_mark_eV": -1.8}, "Cu 3d": {"electrons_per_atom": 9.8, "centre_eV": -1.22, "lower_mark_eV": -2.8, "upper_mark_eV": -0.6}, "S 3p": {"electrons_per_atom": 4.7, "centre_eV": -4.01, "lower_mark_eV": -6.2, "upper_mark_eV": -1.9}, "Cl 3p": {"electrons_per_atom": 5.5, "centre_eV": -4.09, "lower_mark_eV": -5.8, "upper_mark_eV": -2.6}}, "shares_within_0.3_eV_of_the_valence_band_top_percent": {"Cu 3d": 60, "Cl 3p": 15, "S 3p": 14, "Bi 6p": 1, "the rest": 10}, "shares_within_0.3_eV_of_the_conduction_band_bottom_percent": {"Bi 6p": 66, "S 3p": 12, "Cu 3d": 3, "Cl 3p": 3, "Bi 6s": 1, "the rest": 16}, "shares_of_the_highest_filled_state_percent": {"Cu 3d": 57, "Cl 3p": 18, "S 3p": 14, "the rest": 10}, "shares_of_the_lowest_empty_state_percent": {"Bi 6p": 70, "S 3p": 6, "Cu 3d": 4, "Bi 6s": 1, "the rest": 19}}, "structure": {"cell": {"a": 4.04, "b": 12.805, "c": 8.482}, "sites": [["Bi", "4c", 0, 0.2971, 0.25], ["Cu", "4a", 0, 0, 0], ["S", "4c", 0, 0.9365, 0.25], ["Cl", "8f", 0, 0.3527, 0.5623]], "relaxed_in": "r²SCAN", "starting_structure": "a measured one from the Crystallography Open Database"}, "ground_state": {"method": "r²SCAN", "program": "our DFT code", "energy_above_hull_meV_per_atom": 31, "magnetic_order": "none"}, "notes_on_the_results": {"notes": ["Part of Bi 6p lies far down, among the s bands, which pull its lower mark down to −14.1 eV, and can pull its centre too, which comes out at −5.51 eV, so neither is given as a value.", "Energies are from the valence-band top, and states are counted down to −12 eV, or −17 for Bi 6s, Bi 6p, S 3p and Cl 3p. A shell may have gaps between its marks, so its centre is a mean and needn't be a level. Weight in a distant band can pull a mark far out, and the centre too."]}, "run_times": {"this_property": ["Our DFT code, r²SCAN single point with density of states (10 atoms, 256 k-points, 1,575-point k-mesh for the density of states): 21 s on 16 vCPUs (AMD EPYC)."]}}